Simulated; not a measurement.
{"formula": "KLuGeS4", "space_group": "P2_1", "property": "effective masses", "method": {"name": "r²SCAN+rVV10 without spin–orbit coupling or phonons, as the bare bands' conductivity masses, averaged over each edge's carriers at 300 K", "program": "The DFT code and BoltzTraP2 26.3.1", "known_error": "In our tests against HSE06 with spin–orbit coupling, r²SCAN's mean masses were 8% off for the electrons of 12 semiconductors and 13% off for the holes of nine, which were mostly too light."}, "notes": ["A carrier's mass is the harmonic mean over directions.", "The distance to the next band is the least at one k-point, among the states within 0.1 eV of the edge.", "Coordinates of k are in the reciprocal axes of the conventional cell.", "The remaining notes are on the crystal's structure and ground state.", "The gap in r²SCAN+rVV10 is typically 20 to 30% too narrow, by our tests."], "values": {"electron_mass_mₑ": 1.2, "electron_masses_by_direction_mₑ": {"along b": 0.51, "along a": 2.1, "normal to the ab plane": 32}, "electron_density_of_states_mass_mₑ": 2.4, "effective_density_of_conduction_states_at_300_K_per_cm3": 9.2e+19, "conduction_bottom_at": "zone-boundary point k = (0.5, 0, 0)", "distance_to_the_next_conduction_band_eV": 0.23, "hole_mass_mₑ": 1.0, "hole_masses_by_direction_mₑ": {"along b": 0.38, "at 7° from a": 4.5, "at 7° from the normal to the ab plane": 13}, "hole_density_of_states_mass_mₑ": 2.3, "effective_density_of_valence_states_at_300_K_per_cm3": 8.6e+19, "valence_top_at": "Γ", "distance_to_the_next_valence_band_eV": 0.0}, "structure": {"cell": {"a": 6.373, "b": 6.593, "c": 8.489, "beta": 107.89}, "sites": [["K", "2a", 0.2422, 0, 0.4384], ["Lu", "2a", 0.2697, 0.9844, 0.9486], ["Ge", "2a", 0.278, 0.5198, 0.1745], ["S", "2a", 0.0592, 0.5894, 0.9237], ["S", "2a", 0.0729, 0.522, 0.3377], ["S", "2a", 0.468, 0.2602, 0.7822], ["S", "2a", 0.4899, 0.2484, 0.2009]], "relaxed_in": "r²SCAN+rVV10", "starting_structure": "a calculated one from the Open Quantum Materials Database"}, "ground_state": {"method": "r²SCAN+rVV10", "program": "dft", "energy_above_hull_meV_per_atom": 0, "magnetic_order": "none"}, "run_times": {"this_property": ["r²SCAN+rVV10 single point with band energies, 6 runs (14 atoms, 30 k-points): from 19 s (bands at 232 k-points) to 73 s (bands at 320 k-points) on 16 vCPUs, summing to 4.3 min.", "BoltzTraP2, band interpolation and Boltzmann transport (14 atoms, 6 bands, 738 irreducible k-points): 37 s on 4 vCPUs (Intel Xeon).", "Together these used 71 vCPU-minutes."]}}